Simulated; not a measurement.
{"formula": "ZrRh2Zn", "space_group": "Fm-3m", "property": "orbital make-up of the electronic states", "method": {"name": "r²SCAN, with Löwdin's projections of the states", "program": "our DFT code", "known_error": "In our tests on 61 crystals, our DFT code and VASP agreed within 0.05 eV on a centre and 1 point on a share nine times in ten, but another choice of orbitals often changes a share by 10 to 60% of itself, and typically moves a centre by 0.1 eV, or by 0.3 for an early metal's d and 0.7 for a metal's p."}, "notes": ["Our DFT code projects the states on free atoms' orbitals, made orthogonal by Löwdin's method, and our own script averages over energy, so counts and shares are approximate.", "A shell's centre is the mean energy of the middle 80% of its filled states, over all its element's atoms, and its marks are the means around their 10% and 90% points. Its count includes its share of the bonds, so a formally empty shell has one too.", "In our tests against measurement (in arXiv:1505.05245 and arXiv:2007.11150), r²SCAN put the d states of Zn and Cd 1.6 to 3.2 eV too high.", "Energies are from the Fermi level, and states are counted down to −12 eV, or −17 for Zr 4d and Zn 3d. A shell may have gaps between its marks, so its centre is a mean and needn't be a level. Weight in a distant band can pull a mark far out, and the centre too.", "Densities of states are of both spins, and are converged to about 5%, except beside narrow peaks and in dips. Those at the Fermi level are averaged over about 0.1 eV, so beside a steep edge they take in its tail.", "The rest of the states lies in shells that aren't named, such as most elements' outer s, or in no orbital, as between the atoms. Most metals' empty p shells aren't projected on, so their neighbours' counts and shares take in part of that weight."], "structure": {"cell": {"a": 6.259}, "sites": [["Zr", "4a", 0, 0, 0], ["Rh", "8c", 0.25, 0.25, 0.25], ["Zn", "4b", 0.5, 0.5, 0.5]], "relaxed_in": "r²SCAN", "starting_structure": "a calculated one from the Materials Project"}, "values": {"filled_shells": {"Zr 4d": {"electrons_per_atom": 3.0, "centre_eV": -3.27, "lower_mark_eV": -5.7, "upper_mark_eV": -1.0}, "Rh 4d": {"electrons_per_atom": 8.5, "centre_eV": -3.0, "lower_mark_eV": -4.8, "upper_mark_eV": -1.6}, "Zn 3d": {"electrons_per_atom": 10.0, "centre_eV": -7.29, "lower_mark_eV": -7.4, "upper_mark_eV": -6.8}}, "states_at_the_fermi_level_per_eV_per_atom": 0.18, "mean_states_per_eV_per_atom_in_ranges_from_the_fermi_level": {"−1.5 to 0 eV": 0.4, "−0.3 to 0 eV": 0.12, "0 to 0.3 eV": 0.31, "0 to 1.5 eV": 0.61}, "shares_at_the_fermi_level_percent": {"Zr 4d": 37, "Rh 4d": 36, "the rest": 27}, "states_at_the_fermi_level_per_eV_per_atom_of_its_element": {"Zr 4d": 0.27, "Rh 4d": 0.13, "Zn 3d": 0.003}}, "ground_state": {"method": "r²SCAN", "program": "our DFT code", "energy_above_hull_meV_per_atom": 0, "magnetic_order": "none"}, "notes_on_the_results": {"notes": ["Within 1.5 eV of the Fermi level the density of states, per eV and atom and averaged over about 0.1 eV, is highest (0.88) at +0.60 eV. Within 1.5 eV of the Fermi level it is lowest (0.11) at −0.20 eV."]}, "run_times": {"this_property": ["Our DFT code, r²SCAN single point with density of states (4 atoms, 10×10×10 k-mesh, 18×18×18 k-mesh for the density of states): 12 s on 4 vCPUs (AMD EPYC)."]}}